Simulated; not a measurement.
{"formula": "C26H32N10NiS2", "space_group": "P-1", "property": "effective masses", "method": {"name": "r²SCAN+rVV10 without spin–orbit coupling or phonons, as the bare bands' conductivity masses, averaged over each edge's carriers at 300 K", "program": "The DFT code and BoltzTraP2 26.3.1"}, "notes": ["A carrier's mass is the harmonic mean over directions.", "The distance to the next band is the least at one k-point, among the states within 0.1 eV of the edge.", "A density-of-states mass is that of one band with both spins which would hold as many carriers.", "The moments are held in their order, which a real crystal may have lost at 300 K. Another order, even of nearly the same energy, can halve or double a heavy mass.", "Values are capped at 50 mₑ. A heavier mass is only rough, and the interpolation's noise can make it far too light.", "Coordinates of k are in the reciprocal axes of the conventional cell.", "The remaining notes are on the crystal's structure and ground state.", "Without a U, the gap in r²SCAN+rVV10 of a compound with moments on an open d shell can be several times too narrow.", "r²SCAN+rVV10 can choose the wrong magnetic order, or give one to a crystal that really has none."], "caution": "Some of these results are doubtful; see the notes after them.", "structure": {"cell": {"a": 8.449, "b": 9.304, "c": 10.256, "alpha": 70.46, "beta": 67.9, "gamma": 87.84}, "sites": [["Ni", "1a", 0, 0, 0], ["C", "2i", 0.0742, 0.2716, 0.0995], ["C", "2i", 0.1108, 0.2838, 0.7081], ["C", "2i", 0.1263, 0.0751, 0.6581], ["C", "2i", 0.1969, 0.1918, 0.5236], ["C", "2i", 0.2506, 0.478, 0.448], ["C", "2i", 0.2611, 0.8613, 0.4173], ["C", "2i", 0.3137, 0.8055, 0.9361], ["C", "2i", 0.2982, 0.9365, 0.2536], ["C", "2i", 0.3729, 0.8526, 0.4817], ["C", "2i", 0.3842, 0.0464, 0.876], ["C", "2i", 0.4366, 0.4851, 0.352], ["C", "2i", 0.4989, 0.5312, 0.2032], ["C", "2i", 0.4893, 0.8282, 0.8692], ["N", "2i", 0.0708, 0.1864, 0.0377], ["N", "2i", 0.0726, 0.1337, 0.7722], ["N", "2i", 0.1856, 0.3239, 0.5569], ["N", "2i", 0.2501, 0.9427, 0.9399], ["N", "2i", 0.4684, 0.0181, 0.1679], ["H", "2i", 0.0898, 0.3654, 0.7657], ["H", "2i", 0.112, 0.954, 0.68], ["H", "2i", 0.1291, 0.811, 0.4853], ["H", "2i", 0.1749, 0.5121, 0.3783], ["H", "2i", 0.2307, 0.5546, 0.5124], ["H", "2i", 0.2533, 0.1939, 0.4097], ["H", "2i", 0.2054, 0.0179, 0.2357], ["H", "2i", 0.2301, 0.7008, 0.9812], ["H", "2i", 0.2841, 0.8515, 0.2052], ["H", "2i", 0.3341, 0.7959, 0.6018], ["H", "2i", 0.3796, 0.1671, 0.8593], ["H", "2i", 0.4152, 0.566, 0.1421], ["H", "2i", 0.3652, 0.4648, 0.8622], ["H", "2i", 0.4135, 0.2491, 0.1521], ["H", "2i", 0.5053, 0.9025, 0.4188], ["H", "2i", 0.5212, 0.4467, 0.412], ["S", "2i", 0.0804, 0.3858, 0.1881]], "relaxed_in": "r²SCAN+rVV10", "starting_structure": "a measured one from the Crystallography Open Database"}, "values": {"electron_mass_mₑ": 47, "electron_masses_by_direction_mₑ": {"at 9° from b": 18, "at 22° from [01−1]": "over 50", "at 2° from the normal to the bc plane": "over 50"}, "electron_density_of_states_mass_mₑ": 7.9, "effective_density_of_conduction_states_at_300_K_per_cm3": 5.5e+20, "conduction_bottom_at": "zone-boundary point k = (0.5, 0.5, 0.5)", "distance_to_the_next_conduction_band_of_its_spin_eV": 0.16, "distance_to_the_conduction_bottom_of_the_other_spin_eV": 0.32, "hole_mass_mₑ": "over 50", "hole_masses_by_direction_mₑ": {"at 11° from [1−1−1]": 46, "at 18° from [11−1]": "over 50", "at 12° from [101]": "over 50"}, "hole_density_of_states_mass_mₑ": 9.3, "effective_density_of_valence_states_at_300_K_per_cm3": 7.2e+20, "valence_top_at": "zone-boundary point k = (0.5, 0.5, 0.5)", "distance_to_the_next_valence_band_of_its_spin_eV": 0.28, "distance_to_the_valence_top_of_the_other_spin_eV": 0.22}, "ground_state": {"method": "r²SCAN+rVV10", "program": "dft", "energy_above_hull_meV_per_atom": 226, "magnetic_order": "ferromagnetic", "kind_of_order_is_decided_in_this_method": false}, "notes_on_the_results": {"notes": ["Electrons, whose edge lies at the zone-boundary point k = (0.5, 0.5, 0.5): 17.9 mₑ at 9° from b, 150 at 22° from [01−1] and 780 at 2° from the normal to the bc plane, with a harmonic mean of 46.9. Their density-of-states mass, that of one band with both spins which would hold as many carriers as all their valleys do, is 7.87 mₑ. At the edge's own wavevector, the next band of its spin lies 0.25 eV higher. Among the states within 0.1 eV of the edge, that vertical distance falls to about 0.16 eV. The other spin's edge lies about 0.32 eV higher.", "Holes, whose edge lies at the zone-boundary point k = (0.5, 0.5, 0.5): 45.5 mₑ at 11° from [1−1−1], 94 at 18° from [11−1] and 570 at 12° from [101], with a harmonic mean of 87. Their density-of-states mass, that of one band with both spins which would hold as many carriers as all their valleys do, is 9.33 mₑ. At the edge's own wavevector, the next band of its spin lies 0.33 eV lower. Among the states within 0.1 eV of the edge, that vertical distance falls to about 0.28 eV. The other spin's edge lies about 0.22 eV lower.", "HSE06 puts the valence top in the other spin, so the holes' masses may differ from these.", "The remaining notes are on the crystal's structure and ground state.", "Its volume ends 7% smaller than in the measured structure from which it began. The calculation leaves out thermal and zero-point expansion.", "The magnetic order is undecided, since the lowest states are too close to rank with confidence. The spins lie 8.4 Å or more apart and hardly couple, so they would be paramagnetic at all but the lowest temperatures."], "on_the_method": {"known_error": "We have no test on magnets or on crystals of molecules or on bands as narrow as its electrons' and holes', whose masses depend strongly on the functional, and whose real carriers often hop as small polarons."}}, "run_times": {"this_property": ["r²SCAN+rVV10 single point with band energies, 4 runs (71 atoms, 64 k-points, spin-polarised): from 65 s (bands at 39 k-points) to 3.8 min (bands at 42 k-points) on 16 vCPUs, summing to 10 min.", "BoltzTraP2, band interpolation and Boltzmann transport (71 atoms, 11 bands, 49 irreducible k-points): 4 s on 4 vCPUs (AMD EPYC).", "Together these used 2.7 vCPU-hours."]}}